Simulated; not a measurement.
{"series": "Knocking Cl, kicked with any ligands of its own, off Si₀.₅Ge₀.₅(100)-(2×1), with one H on each dimer atom, along the normal, after a modification (H replaced by Cl)", "what_changes": "the coverage, and with it the site", "about": "These values are gathered from the members' own records, and the series may have further members that aren't given here. A pair of members is compared in the methods that have both. The methods disagree on it if two put it in opposite orders, each by more than any stated margin, and it's otherwise too close to tell if one is within that margin. Signs are counted likewise. A percentage is null where the mean size is within the margin. Agreement between methods doesn't show that they're right.", "quantities": [{"quantity": "the least kick that takes it off, in eV", "methods_and_checks": ["Molecular dynamics in r²SCAN in VASP, on few k-points, with each threshold found to within 3%. Where surfaces are compared, each has one site, chosen for its few bonds to the host, and beside a foreign atom if any is. It needn't be the easiest site. A group's atoms all get the same velocity, and the threshold for a recoil of just one of them could be quite different. A sample was searched again in other functionals. Three thresholds in r²SCAN were checked against electron-beam damage. A threshold's largest part is the energy to free an atom, which was checked by 24 elements' cohesive energies, without zero-point or spin–orbit terms. In r²SCAN those are a mean of 0.36 eV (6%) off, and the differences between elements 0.51 eV (25%), of which 94% have the right sign. The three thresholds meet the marks that were set beforehand, and those differences miss theirs, of 20%. Neither check has a surface of this sort, so it's unchecked."], "members": [{"member": "1 in the cell, or 0.8 per nm²: Cl from atom 79, with 1 bond to Si", "r²SCAN": 4.87}, {"member": "2 in the cell, or 1.6 per nm²: Cl from atom 78, with 1 bond to Si", "r²SCAN": 4.89}, {"member": "4 in the cell, or 3.3 per nm²: Cl from atom 78, with 1 bond to Si", "r²SCAN": 4.98}, {"member": "6 in the cell, or 4.9 per nm²: Cl from atom 78, with 1 bond to Ge", "r²SCAN": 3.92}, {"member": "8 in the cell, or 6.5 per nm²: Cl from atom 73, with 1 bond to Ge", "r²SCAN": 3.94}]}, {"quantity": "the frozen removal energy, in eV", "methods_and_checks": ["In VASP, on few k-points. The energy to take the kicked atoms far away with every atom frozen, theirs and the slab's, as single points on the r²SCAN structure. The slab and the free atoms are each neutral, and each the lowest that a few starting spins led to. The other methods start from r²SCAN's electronic states, and only rVV10 has long-range dispersion. Nothing relaxes, so it's more than a desorption energy. It can't be measured."], "members": [{"member": "1 in the cell, or 0.8 per nm²: Cl from atom 79, with 1 bond to Si", "r²SCAN": 4.16, "r²SCAN+rVV10": 4.25, "PBEsol": 4.43, "RPBE": 3.94, "HSE06": 4.18}, {"member": "2 in the cell, or 1.6 per nm²: Cl from atom 78, with 1 bond to Si", "r²SCAN": 4.16, "r²SCAN+rVV10": 4.25, "PBEsol": 4.43, "RPBE": 3.93, "HSE06": 4.18}, {"member": "4 in the cell, or 3.3 per nm²: Cl from atom 78, with 1 bond to Si", "r²SCAN": 4.15, "r²SCAN+rVV10": 4.25, "PBEsol": 4.42, "RPBE": 3.92, "HSE06": 4.16}, {"member": "6 in the cell, or 4.9 per nm²: Cl from atom 78, with 1 bond to Ge", "r²SCAN": 3.58, "r²SCAN+rVV10": 3.69, "PBEsol": 3.83, "RPBE": 3.3, "HSE06": 3.56}, {"member": "8 in the cell, or 6.5 per nm²: Cl from atom 73, with 1 bond to Ge", "r²SCAN": 3.55, "r²SCAN+rVV10": 3.67, "PBEsol": 3.8, "RPBE": 3.27, "HSE06": 3.54}], "agreement": {"margin": 0.1, "all methods": {"on_each_member's_sign": {"agree": 5, "disagree": 0}, "on_each_pair's_order": {"agree": 6, "disagree": 0, "too_close_to_tell": 4}}, "r²SCAN+rVV10 against r²SCAN": {"on_each_member's_sign": {"agree": 5, "disagree": 0}, "on_each_pair's_order": {"agree": 6, "disagree": 0, "too_close_to_tell": 4}, "mean_difference": 0.102, "mean_absolute_difference_as_percent_of_the_mean_size": 2.6, "mean_absolute_difference_in_changes_between_members_as_percent_of_their_mean_size": 4.4}, "PBEsol against r²SCAN": {"on_each_member's_sign": {"agree": 5, "disagree": 0}, "on_each_pair's_order": {"agree": 6, "disagree": 0, "too_close_to_tell": 4}, "mean_difference": 0.262, "mean_absolute_difference_as_percent_of_the_mean_size": 6.7, "mean_absolute_difference_in_changes_between_members_as_percent_of_their_mean_size": 3.3}, "RPBE against r²SCAN": {"on_each_member's_sign": {"agree": 5, "disagree": 0}, "on_each_pair's_order": {"agree": 6, "disagree": 0, "too_close_to_tell": 4}, "mean_difference": -0.248, "mean_absolute_difference_as_percent_of_the_mean_size": 6.3, "mean_absolute_difference_in_changes_between_members_as_percent_of_their_mean_size": 9.4}, "HSE06 against r²SCAN": {"on_each_member's_sign": {"agree": 5, "disagree": 0}, "on_each_pair's_order": {"agree": 6, "disagree": 0, "too_close_to_tell": 4}, "mean_difference": 0.004, "mean_absolute_difference_as_percent_of_the_mean_size": 0.4, "mean_absolute_difference_in_changes_between_members_as_percent_of_their_mean_size": 6.1}}}]}